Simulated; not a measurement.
{"formula": "Sb2Te3", "space_group": "Fdd2", "property": "optical response and colour of a metal", "method": {"name": "r²SCAN+rVV10", "program": "dft", "known_error": "In our tests on 21 metals, its reflectance near 633 nm missed the measured one by 4 percentage points in the median, but by 19 to 28 in copper, TiN and AuAl₂, and in an earlier test by 38 in VN."}, "notes": ["The spectrum is that of independent particles, without local fields or spin–orbit coupling. The free electrons' damping isn't calculated, but taken as 0.1 eV. The transitions between bands are smeared by 0.1 eV, and their lifetimes, which would smooth peaks and dips, are left out.", "A reflectance is a flat surface's at normal incidence, and the colour is that of its mirror reflection in daylight. They and ε are means over polarisations. The film is free-standing and has that mean ε, and the sunlight is AM1.5G. The sphere is far smaller than the wavelength, and a value for a range is a mean over photon energy."], "caution": "Some of these results are doubtful; see the notes after them.", "values": {"unscreened_plasma_energy_of_free_electrons_eV": null, "polarisation_of_plasmon_and_onset": "none, as they are those of the mean ε", "lowest_plasmon_eV": null, "interband_onset_eV": null, "reflectance_percent": {"450 nm": 66, "550 nm": 66, "633 nm": 64, "650 nm": 64}, "permittivity_at_633_nm": {"ε1": 1.4, "ε2": 36}, "interband_ε2": {"0.5 eV": 26, "0.75 eV": 44, "1 eV": 49, "1.25 eV": 36, "1.5 eV": 39, "2 eV": 35, "3 eV": 16, "5 eV": 3.9}, "colour_CIELAB": {"L*": 85, "a*": -1, "b*": 0, "C*": 1}, "sunlight_absorbed_by_an_opaque_piece_percent": 37, "daylight_through_a_10_nm_film_percent": 13, "width_of_hyperbolic_range_eV": 0.0, "absorption_of_a_small_sphere_in_water_um2_per_um3": {"400 to 700 nm": 10, "700 to 1350 nm": 2.4}, "mean_interband_ε2_from_800_to_2500_nm": 40}, "structure": {"cell": {"a": 13.373, "b": 13.768, "c": 7.26}, "sites": [["Sb", "16b", 0.0547, 0.1264, 0], ["Te", "8a", 0, 0, 0.6587], ["Te", "16b", 0.1051, 0.2001, 0.3895]], "relaxed_in": "r²SCAN+rVV10", "starting_structure": "a calculated one from the Alexandria database"}, "ground_state": {"method": "r²SCAN+rVV10", "program": "dft", "energy_above_hull_meV_per_atom": 92, "magnetic_order": "none"}, "notes_on_the_results": {"notes": ["In this method it is a semimetal, whose few free carriers depend on how the Fermi level is smeared. Their plasma energy comes out about 0.3 eV (0.4 along a, 0.3 along b and 0.1 along c), which is too rough to count as a value, and the plasmon gets none either.", "Up to 8 eV, the mean ε₂ of the transitions between bands has a local peak of 51 at 0.9 eV. It is already over 1 at 0.3 eV, the lowest energy that is looked at, so no onset is given.", "At 633 nm, by axis, ε is −14 + 34i along a, −1.8 + 38i along b and 20 + 35i along c. Depending on the polarisation, it reflects 70% along a, 64% along b and 58% along c, a contrast of 12 points.", "The absorption of a small sphere of it in water has no strong, clear peak between 0.5 and 5 eV, but rises to 128 μm² per μm³ by 5 eV. The sphere's plasmon needs ε₁ near −3.5 and a small ε₂.", "From 1.65 eV to 2.57 eV, ε₁ is negative for one polarisation and positive for another, and that is the widest of several such stretches. But to count as hyperbolic it has to be larger in size than ε₂ in both, and no such range is 0.05 eV wide. Within that stretch it comes nearest at 2.04 eV, where ε is −14 + 30i along a, −3.0 + 38i along b and 17 + 35i along c.", "The remaining notes are on the crystal's structure and ground state.", "The crystal lies 92 meV per atom above another structure of this formula, a measured one (COD 9007590) in space group R-3m, whose strongest bonds, judged by their lengths, form layers.", "The ground state's bands, in r²SCAN+rVV10, touch or overlap only slightly, and that functional can close a real gap.", "Spin–orbit coupling takes the ground state's density of states at the Fermi level from 0.04 to 0.07 per eV per atom."]}, "run_times": {"this_property": ["r²SCAN+rVV10 single point with independent-particle optics (10 atoms, 96 k-points, 48-point k-mesh for the optics, 167 bands, k·p interpolation between the k-points): 2.0 min on 4 vCPUs (AMD EPYC)."]}}